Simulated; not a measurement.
{"formula": "MgTiZn2", "space_group": "P4/mmm", "property": "surface energy and work function", "of": {"face": "(1 0 0)", "terminations": ["TiZn, with MgZn at 2.19 Å beneath it as cut", "MgZn, with TiZn at 2.19 Å beneath it as cut"]}, "method": {"name": "r²SCAN on a slab", "program": "dft", "known_error": "In our r²SCAN tests on four faces of Fe and Ni, work functions were 0.25 to 1.0 eV too low, and Fe's mean surface energy matched measurement; other magnets' are untested."}, "notes": ["The slab was started in the crystal's magnetic order, and no other was tried at the face.", "The surface stress is rough: in our test on one face of a metal, it went from 0.8 to 1.9 N/m with the mesh and the thickness.", "The moments are sizes, for each element's outermost atoms, however deep those lie. Each is within a sphere whose radius is about 0.4 of its atom's shortest bond, so a change in that bond at the face changes the value by that alone.", "The cut breaks 13.7 Mg–Ti (3.09 Å), 13.7 Mg–Zn (2.75 Å), 13.7 Ti–Zn (2.75 Å) and 13.7 Zn–Zn (3.09 Å) bonds per nm², for the two new faces together.", "The slab's two sides differ, so its energy and stress are their means, and any pair of numbers is in the order of the terminations.", "The slab is bare and stoichiometric. A learned potential (PET-OMat) chose its cut and starting positions, from which r²SCAN relaxed it, with its middle held. A reconstruction may have been missed, and no other thickness was tried."], "caution": "The crystal's structure or ground state is in some doubt; see the notes after the results.", "values": {"mean_surface_energy_J_per_m2": 1.47, "work_function_eV": [4.25, 3.93], "mean_tensile_surface_stress_averaged_over_directions_N_per_m": 1.4, "outer_atoms_move_out_from_slab_middle_A": [{"Ti": -0.02, "Zn": 0.04}, {"Mg": 0.19, "Zn": -0.19}], "moment_within_spheres_of_topmost_atoms_μB": [{"Ti": 0.56}, {"Ti": 0.46}], "their_moment_within_spheres_in_the_crystal_μB": [{"Ti": 0.35}, {"Ti": 0.35}]}, "structure": {"cell": {"a": 4.375, "c": 3.336}, "sites": [["Mg", "1a", 0, 0, 0], ["Ti", "1c", 0.5, 0.5, 0], ["Zn", "2e", 0, 0.5, 0.5]], "relaxed_in": "r²SCAN", "starting_structure": "a calculated one from the Alexandria database", "slab": {"atoms": 16, "thickness_A": 17.5, "surface_cell": {"a": 3.34, "b": 4.37, "gamma": 90.0}}}, "ground_state": {"method": "r²SCAN", "program": "dft", "energy_above_hull_meV_per_atom": 59, "magnetic_order": "antiferromagnetic", "kind_of_order_is_decided_in_this_method": false}, "notes_on_the_results": {"notes": ["The remaining notes are on the crystal's structure and ground state.", "The magnetic order is undecided, since the lowest states are too close to rank with confidence. Only some starts reach its moments, and DFT often gives such a metal moments that the real one lacks, so this one's may not be real."]}, "run_times": {"this_property": ["The learned potential PET-OMat, first guess at the structure, which DFT may not use (8 atoms): 8 s on 4 vCPUs (AMD EPYC).", "The learned potential PET-OMat, screening and relaxations of candidate slabs, 3 runs (at most 96 atoms): from 41 s (1 face) to 2.3 min (13 faces) on 16 vCPUs (AMD EPYC), summing to 3.7 min.", "r²SCAN relaxation in a fixed cell, 4 runs (spin-polarised, cell with vacuum): from 32 s (16 atoms, 99 k-points, 4 steps) to 5.7 min (32 atoms, 45 k-points, 5 steps) on 16 vCPUs, summing to 11 min.", "r²SCAN single point, 7 runs (spin-polarised): from 23 s (8 atoms, 1,768 k-points) to 3.9 min (32 atoms, 91 k-points, cell with vacuum) on 16 vCPUs, summing to 11 min.", "Together these used 6.9 vCPU-hours.", "These runs were for 4 cuts of its faces together."]}}